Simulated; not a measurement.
{"material": "amorphous Zr₇₉Nb₂₁ oxide", "family": "amorphous high-κ oxides", "design": {"base": "Zr", "second": "Nb", "second_percent": 21, "third": null, "third_percent": 0, "fourth": null, "fourth_percent": 0, "nitrogen": 0}, "nominal_atomic_percent": {"Nb": 6.76, "O": 67.79, "Zr": 25.44}, "method": "One cell of this glass, which learned potentials quenched from the melt and DFT then relaxed. One cell's values scatter about the glass's. Springs kept the hot anions from pairing. So fast a quench leaves more disorder than a real glass has, and the composition may really crystallise or unmix. VASP then calculated the cells in r²SCAN+rVV10 at one k-point, without spin. A cell counts as relaxed if no force is over 0.15 eV/Å. A learned potential proposes how the ions follow a strain or a field, and directions in which it slides are pinned. That can leave one cell's modulus a fifth too high. The moduli are Voigt's averages, an upper bound. Neighbours are counted within 1.32 times the cation's usual distance to its three nearest anions, and their means are over the cations. The mean bond length averages each kind of bond's median. The formation energy is from the elements' crystals and molecules, whose runs had their own cutoff and k-meshes, with no correction. The electrons' responses are plain r²SCAN's. The spectrum is of independent electrons on a finer mesh, with the empty bands raised by HSE06's shift. Tauc's line is fitted where α is 30,000 to 200,000 per cm, and no gap is given where it ends well below the cells' lowest transitions. The index is at 633 nm, from ε∞ in a finite field, with that spectrum's dispersion.", "check_against_measurements": {"summary": "Against measurements on dense films and bulk glasses of oxides and oxynitrides, this method's mean error, and its root-mean-square error in a change, were: density 1% low and 5% (45 cases); Young's modulus 18% low and 21% (29 cases); index 1% high and 3% (34 cases); dielectric constant κ 3% low and 37% (76 cases); Tauc gap 13% low and 23% (31 cases, and 1 with no value). Over amorphous materials of all sorts, they were 1% high and 2% for 50 bond lengths, and 1% high and 13% for 53 coordination numbers. No formation energy or thermal conductivity was compared.", "properties": {"density": {"bar": "met", "least_change_taken_as_resolved": "12%"}, "Young's modulus": {"bar": "missed, with an error in a change of 21% (23% among films), against a bar of 11% and 64% for predicting no change", "least_change_taken_as_resolved": "26%"}, "refractive index": {"bar": "missed, with an error in a change of 4.1% among films, against a bar of 3.5% and 19% for predicting no change", "least_change_taken_as_resolved": "7%"}, "dielectric constant κ": {"bar": "missed, with an error in a change of 37% (45% among films), against a bar of 15% and 90% for predicting no change", "least_change_taken_as_resolved": "57%"}, "Tauc gap": {"bar": "missed, with an error in a change of 23%, against a bar of 9% and 39% for predicting no change", "least_change_taken_as_resolved": "26%"}, "mean bond length": {"bar": "missed, with an error in a change of 2.7% among films, against a bar of 2% and 22% for predicting no change", "least_change_taken_as_resolved": "4%"}, "mean coordination number": {"bar": "missed, with an error in a change of 13% (15% among films), against a bar of 10% and 69% for predicting no change", "least_change_taken_as_resolved": "17%"}}}, "known_limit": "In the comparison with measurements, five of nine films with much La or Zr had a calculated κ of 1.6 to 1.8 times the measured one, though two of LaLuO₃ had a third too little. So a rise in κ that comes from adding either may not be real.", "atoms_in_the_cell": {"Nb": 8, "O": 70, "Zr": 25}, "density_g_per_cm3": 5.203, "youngs_modulus_gpa": 115.726, "mean_coordination": 6.364, "mean_bond_length_angstrom": 2.096, "formation_energy_ev_per_atom": -3.438, "bulk_modulus_gpa": 106.185, "shear_modulus_gpa": 43.89, "failures": [], "structure_from_the_learned_potential": {"cubic_cell_side_angstrom": 10.983, "positions_angstrom": {"Nb": [[6.711, 2.456, 4.29], [8.279, 4.143, 8.213], [2.596, 10.349, 7.659], [3.093, 7.908, 4.229], [3.61, 1.639, 2.208], [9.632, 6.601, 1.942], [6.348, 9.853, 9.66], [5.876, 3.03, 10.784]], "O": [[6.261, 8.533, 8.271], [0.217, 7.225, 3.136], [10.214, 0.509, 9.615], [5.349, 5.764, 2.547], [1.588, 0.366, 6.387], [10.21, 4.872, 2.536], [4.116, 0.349, 7.877], [7.791, 6.338, 1.878], [9.4, 8.618, 1.916], [10.652, 10.579, 1.061], [6.799, 0.522, 8.642], [5.944, 1.428, 5.685], [1.753, 5.737, 1.309], [0.046, 2.675, 6.129], [9.136, 4.53, 6.519], [0.438, 0.386, 3.403], [7.708, 4.056, 3.504], [3.181, 1.356, 3.966], [4.233, 10.826, 1.948], [5.643, 5.071, 10.831], [6.724, 8.018, 10.642], [8.023, 10.583, 3.616], [5.548, 4.046, 4.691], [10.261, 9.212, 4.501], [2.766, 3.634, 2.345], [1.494, 8.831, 8.459], [1.66, 7.97, 5.494], [9.911, 8.52, 9.483], [1.576, 8.995, 0.469], [4.035, 3.295, 6.932], [6.523, 6.463, 6.016], [2.9, 6.027, 3.691], [8.902, 6.22, 4.334], [4.343, 9.251, 4.896], [6.78, 3.422, 7.493], [10.09, 5.112, 8.844], [3.73, 8.754, 7.411], [4.18, 6.12, 8.4], [4.74, 2.802, 9.339], [1.281, 3.211, 8.393], [4.653, 9.884, 10.355], [0.178, 3.198, 0.319], [9.339, 2.512, 8.431], [2.907, 4.268, 10.59], [2.21, 3.595, 4.732], [7.62, 5.986, 8.724], [4.416, 8.291, 2.595], [8.974, 1.421, 1.092], [1.649, 5.868, 9.02], [0.083, 6.741, 7.118], [4.322, 7.231, 0.326], [3.985, 6.816, 5.752], [5.986, 1.276, 3.072], [6.566, 7.928, 3.74], [0.204, 5.198, 5.013], [8.487, 2.127, 4.826], [0.118, 2.846, 3.368], [1.579, 0.262, 9.02], [6.734, 9.755, 5.677], [6.491, 1.337, 0.104], [4.864, 3.077, 1.402], [10.278, 6.357, 0.248], [9.791, 0.155, 6.831], [2.234, 9.139, 2.999], [2.286, 5.177, 6.794], [6.567, 9.574, 1.719], [8.012, 10.292, 10.558], [2.077, 1.262, 1.258], [7.687, 3.398, 10.103], [9.012, 8.18, 6.552]], "Zr": [[0.775, 4.986, 10.648], [1.299, 1.702, 4.731], [5.762, 6.606, 9.551], [3.729, 4.663, 5.357], [2.38, 7.165, 7.488], [5.901, 10.012, 3.603], [8.405, 1.365, 10.029], [0.345, 9.778, 10.051], [3.129, 4.22, 8.611], [8.758, 10.066, 5.565], [10.459, 7.261, 5.171], [9.514, 3.934, 4.434], [1.26, 4.815, 3.152], [8.432, 10.412, 1.621], [0.308, 4.58, 7.147], [6.836, 5.901, 4.121], [9.391, 7.134, 8.294], [3.479, 9.143, 1.008], [5.591, 8.178, 6.304], [0.035, 1.363, 7.863], [0.297, 9.409, 2.682], [6.102, 7.487, 1.622], [0.031, 1.682, 1.569], [3.801, 5.101, 1.286], [5.418, 1.846, 7.501]]}}, "structure_relaxed_by_dft": {"cubic_cell_side_angstrom": 10.977, "positions_angstrom": {"Nb": [[6.713, 2.446, 4.275], [8.28, 4.14, 8.207], [2.599, 10.342, 7.65], [3.116, 7.892, 4.216], [3.638, 1.633, 2.206], [9.617, 6.59, 1.962], [6.323, 9.856, 9.663], [5.883, 3.058, 10.784]], "O": [[6.252, 8.538, 8.267], [0.216, 7.208, 3.126], [10.209, 0.513, 9.61], [5.342, 5.76, 2.571], [1.606, 0.395, 6.383], [10.199, 4.85, 2.542], [4.116, 0.349, 7.902], [7.772, 6.322, 1.891], [9.385, 8.601, 1.927], [10.634, 10.568, 1.053], [6.804, 0.526, 8.641], [5.95, 1.424, 5.678], [1.739, 5.727, 1.318], [0.04, 2.691, 6.119], [9.126, 4.547, 6.512], [0.455, 0.38, 3.39], [7.715, 4.046, 3.514], [3.185, 1.347, 3.959], [4.224, 10.793, 1.976], [5.66, 5.095, 10.848], [6.71, 8.03, 10.633], [7.996, 10.584, 3.604], [5.554, 4.025, 4.693], [10.254, 9.215, 4.487], [2.752, 3.607, 2.34], [1.494, 8.829, 8.454], [1.663, 7.949, 5.485], [9.901, 8.521, 9.482], [1.562, 8.99, 0.485], [4.04, 3.295, 6.922], [6.529, 6.448, 6.017], [2.915, 6.009, 3.667], [8.911, 6.241, 4.307], [4.334, 9.25, 4.908], [6.775, 3.425, 7.493], [10.078, 5.11, 8.836], [3.728, 8.747, 7.405], [4.178, 6.118, 8.393], [4.739, 2.827, 9.336], [1.283, 3.215, 8.389], [4.621, 9.87, 10.35], [0.178, 3.19, 0.306], [9.329, 2.507, 8.413], [2.902, 4.281, 10.588], [2.214, 3.594, 4.736], [7.609, 5.982, 8.731], [4.42, 8.279, 2.613], [8.974, 1.415, 1.085], [1.64, 5.862, 9.002], [0.08, 6.747, 7.119], [4.313, 7.228, 0.346], [3.994, 6.807, 5.736], [5.949, 1.279, 3.054], [6.56, 7.927, 3.747], [0.212, 5.201, 5.013], [8.489, 2.109, 4.822], [0.122, 2.836, 3.365], [1.581, 0.254, 9.014], [6.725, 9.753, 5.676], [6.463, 1.349, 0.101], [4.868, 3.099, 1.408], [10.263, 6.341, 0.267], [9.802, 0.161, 6.82], [2.226, 9.102, 3.006], [2.29, 5.176, 6.78], [6.549, 9.56, 1.711], [7.99, 10.299, 10.556], [2.101, 1.247, 1.248], [7.693, 3.406, 10.096], [9.011, 8.192, 6.541]], "Zr": [[0.767, 4.984, 10.631], [1.312, 1.702, 4.73], [5.759, 6.605, 9.541], [3.742, 4.669, 5.352], [2.374, 7.161, 7.482], [5.877, 10.007, 3.596], [8.402, 1.37, 10.023], [0.345, 9.779, 10.045], [3.129, 4.212, 8.604], [8.747, 10.081, 5.547], [10.467, 7.27, 5.17], [9.527, 3.918, 4.441], [1.249, 4.804, 3.154], [8.424, 10.396, 1.614], [0.314, 4.587, 7.137], [6.846, 5.893, 4.113], [9.37, 7.142, 8.283], [3.469, 9.123, 1.011], [5.602, 8.172, 6.303], [0.039, 1.367, 7.855], [0.297, 9.406, 2.672], [6.104, 7.477, 1.624], [0.051, 1.675, 1.558], [3.784, 5.093, 1.307], [5.416, 1.842, 7.499]]}}, "run_times": ["melt and quench on the learned potential PET-MAD-S 1.6 (with VASP's single points, to correct its pressure), 6 runs (96 to 103 atoms): 2,955 to 6,597 s each on 4 vCPUs (AMD EPYC, Intel Xeon).", "r²SCAN+rVV10 relaxation in VASP, 6 runs (96 to 103 atoms): 347 to 979 s each on 16 vCPUs (AMD EPYC, Intel Xeon).", "r²SCAN response to a field in VASP, 4 runs (96 to 103 atoms): 2,160 to 2,934 s each on 16 vCPUs (AMD EPYC).", "r²SCAN+rVV10 force constants in VASP, 4 runs (96 to 103 atoms): 561 to 659 s each on 16 vCPUs (AMD EPYC).", "r²SCAN+rVV10 elastic constants in VASP, 6 runs (96 to 103 atoms): 706 to 2,052 s each on 16 vCPUs (AMD EPYC, Intel Xeon).", "HSE06 levels in VASP, 4 runs (96 to 103 atoms): 186 to 424 s each on 16 vCPUs (AMD EPYC, Intel Xeon).", "r²SCAN optical spectrum in VASP, 4 runs (96 to 103 atoms): 902 to 1,196 s each on 16 vCPUs (AMD EPYC, Intel Xeon)."]}